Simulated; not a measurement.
{"step": "Co(acac)2* → Co(CH3C(O)CHC(CH2)O)(acac)* + H*", "covered_by": "I*, 7 in the cell, or 4.7 a nm²", "abbreviations": {"acac": "acetylacetonate, C5H7O2"}, "face": "CoSi₂(111)", "about": "Part of a network of reactions for the thermal atomic layer deposition of CoSi2 on itself. The slab was cut from the crystal at rev-vdW-DF2's lattice (a = 5.349 Å), and is 10.7 Å thick, with its lowest 50% of atoms held and Si outermost. In rev-vdW-DF2 it had the lowest surface energy of 18 endings of 9 low-index faces that aren't polar, each in its smallest cell, at chemical potentials midway between those of the film's equilibria with its two neighbouring solids. In rev-vdW-DF2's tests of this slab with Cl, CO and an adatom, a finer k-mesh than the energies' moved an energy of adsorption by up to 0.02 eV (1.6%), a wider cell (where the site was the same) by 0.01 eV (1.2%), and more held layers by 0.09 eV (7.5%), where the percentages are of those energies' mean size.", "method": "Plane-wave PAW DFT in our DFT code. rev-vdW-DF2 made the structures and vibrations, from starts that learned potentials proposed, and r²SCAN+rVV10, optB88-vdW and RPBE are single points on those structures. optB88-vdW is close kin to rev-vdW-DF2, so their agreement shows little. RPBE has no dispersion, so it binds large fragments too weakly, to the slab and to each other. A star marks what is adsorbed. Energies are electronic, with no zero-point energy unless they say so. PET-MAD ran with D3 dispersion. The slab is Co48Si96, with its lowest 72 atoms held, in a cell of 1.49 nm² by 30 Å, with a dipole correction. Its k-mesh is 2×2 shifted for structures and 3×3 shifted for energies, which are extrapolated from a Gaussian smearing of 0.2 eV. Each energy had a search for lower electronic states. rev-vdW-DF2's also tested for a magnet, and the other methods have spin only where it found one. In a bond or a structure the slab's atoms are marked (s) and the layer's (l), and z is from the slab's highest atom under the layer alone. Atoms count as bonded within 1.22 times the sum of their covalent radii plus 0.1 Å, and hollows of different stacking aren't told apart. Wavenumbers are with the slab held still, so by the reduced mass the stretch of a bond to one of its atoms is too low, by up to about half where that atom is much the lighter. The layer is held still too, so the stretch of a heavy atom's bond to one of its light atoms can be several times too low. The layer's copies are spectators, and whatever the equation names is added to them. Every structure has that same count, which stay whole on the slab but are arranged anew, and its energy is taken against the layer alone, as its own search arranged it, which needn't be the lowest way. What is added can squeeze the spectators into the rest of a small cell, which can cost more than on a wide face at this coverage. Only a metal atom that is added, bare or in a complex, may bond to spectators, and not if one of its ligands is their like. Any other bond to one counts as another species, and so as another step. Whether such a layer would form, or last at a process's temperature, isn't tested here. Each reactant and product is at its lowest found, in a cell of its own with the whole layer. But Co(acac)2* was sought by landing the free molecule, so a lower form may lie behind a barrier. A path may pass through such a form, and the values still count from the given one.", "the_layer_alone_in_rev-vdW-DF2": {"copies_by_their_bonds": {"I to 1 Co and 1 Si": 7}}, "search": "The learned potential PET-MAD began 18 scans and 40 guesses with the bonds half made, tried tops in 112 further arrangements of the spectators, and refined the lowest. DFT tried 2 of its lowest paths, and a lower one may exist. Moves between sites, of the spectators too, are taken to be faster than the step.", "known_errors": ["Against 15 barriers of small molecules on Ru, Rh, Ir and NiAl, derived from measurements (three are those of functionals that match molecular beams, one of them RPBE), the mean absolute error was 0.41 eV (46% of the mean size) in rev-vdW-DF2, 0.50 (55%) in r²SCAN+rVV10, 0.35 (39%) in optB88-vdW and 0.16 (18%) in RPBE. On average rev-vdW-DF2 put the 7 from the gas 0.56 eV (77%) too low, the 5 splittings on the surface 0.29 eV (31%) too low and the 3 recombinations 0.28 eV (22%) too high. In rev-vdW-DF2, 29 differences between them of over 0.2 eV (0.87 on average) were 58% off, and 86% had the right sign. So rev-vdW-DF2 missed our pass mark (0.2 eV and 25%, with differences under 50% off and 85% right in sign). RPBE met it. Trends between faces are barely tested. No measured case had a halogen, a precursor or a large ligand, or was on Mo or a silicide.", "In all 26 whole reactions that were checked against tabulated enthalpies (of metal halides, carbonyls and RuO₄), all four methods put the way from the gaseous precursor to the film too far uphill, by a mean 1.6 to 1.9 eV a molecule (47% to 57% of the mean size). Their spread doesn't show this error, and how it's shared among the steps is unknown.", "That check is of clean faces. Among spectators only two values were checked, water's binding among O on Ru and CO's barrier to burning among O on Rh (with 0.44 of a layer, against the measured 0.5), and the mean absolute error was 0.18 eV (20% of the mean size) in rev-vdW-DF2, 0.33 (37%) in r²SCAN+rVV10, 0.18 (21%) in optB88-vdW and 0.27 (30%) in RPBE. These are too few for a pass.", "A lower arrangement may exist. A fragment that is no step's reactant has seldom had such a start.", "Of 161 random states and tops on covered faces, a search twice as long from another seed found one lower by over 0.1 eV for 29 (18%), by 1.12 eV at most, and only a higher one for 25. It found one for 1 of the 2 that had none.", "In 14 random cases with no spin in the narrower cells, VASP's r²SCAN+rVV10 gave the saddles' heights over their two ends within 0.008 eV of this program's on average (1.0% of their mean size), and 0.04 eV at worst."], "outcome": "The top is a saddle that was converged on DFT's forces, with a negative curvature along its mode. DFT relaxations from its two sides gave the structures before and after it. Those could stop at 0.05 eV/Å, so either may be a shelf and no true minimum.", "top_above_the_reactants_eV": {"covered": {"rev-vdW-DF2": 0.61, "r²SCAN+rVV10": 0.81, "optB88-vdW": 0.76}, "clean": {"rev-vdW-DF2": 0.48, "r²SCAN+rVV10": 0.68, "optB88-vdW": 0.41, "RPBE": 0.36}}, "top_above_the_free_molecule_eV": {"covered": {"rev-vdW-DF2": -0.26, "r²SCAN+rVV10": -0.01, "optB88-vdW": -0.42, "RPBE": 3.0, "range": "3.42 eV, 371% of their mean size (0.41 eV without RPBE)", "signs": "differ, but only by RPBE's"}, "clean": {"rev-vdW-DF2": -1.5, "r²SCAN+rVV10": -1.49, "optB88-vdW": -1.58, "RPBE": 1.04}}, "rise_of_the_top_from_the_clean_face_eV": {"rev-vdW-DF2": 1.24, "r²SCAN+rVV10": 1.47, "optB88-vdW": 1.16, "RPBE": 1.96, "range": "0.80 eV, 55% of their mean size (0.31 eV without RPBE)", "signs": "agree"}, "entrance": "PET-MAD pressed the molecule through the layer onto the slab and lifted it off in several ways, and DFT relaxed only the highest point of the lowest one or two, with the height of its centre held and springs that keep its bonds from stretching far, which can raise it. A point whose layer then moved by over 0.8 Å is passed over, so the easiest way in may be lower. It lay 3.8 Å from the slab, and at -0.37 eV against the free molecule in rev-vdW-DF2. So no clear barrier over the gas was seen, but the potential may hide one further in. The layer moved by up to 0.3 Å in that relaxation, so a point further in may lie higher.", "rates": {"about": "By transition-state theory, at kT/h over the highest in free energy of the top and the two sides, with no tunnelling, diffusion or count of equivalent paths. Where two fragments meet, a constant is per site, and is to be multiplied by both coverages. The adsorbate's atoms vibrate harmonically on a rigid slab, with imaginary modes and those under 50 cm⁻¹ raised to that, which understates the entropy of what is loosely bound. They leave out the layer's own vibrations and the entropy of its arrangements. The products apart have no energy here, so no rise to them is counted.", "°C": [200, 300, 400], "forward": {"rev-vdW-DF2_zero_point_change_to_the_top_eV": -0.18, "rev-vdW-DF2_prefactor_over_the_top_at_300_°C_per_s": "7.2e+10", "log10_rate_constant_per_s": {"rev-vdW-DF2": [6.3, 7.1, 7.7], "r²SCAN+rVV10": [4.2, 5.4, 6.2], "optB88-vdW": [4.7, 5.8, 6.6], "RPBE": [-13.5, -9.2, -6.2], "range": [19.8, 16.3, 13.9], "range_without_RPBE": [2.1, 1.7, 1.5]}}, "from_the_gas": {"about": "Of an ideal gas that is trapped at every collision, and then either leaves or takes this step, on 15 sites a nm². It assumes a free way to where the path begins, which may be a ready hole in the layer, so the real chance may be orders of magnitude lower.", "collisions_per_site_and_s_at_10_Pa": [5000.0, 4600.0, 4200.0], "log10_chance_per_collision_if_the_way_in_is_free": {"rev-vdW-DF2": [-3.3, -3.9, -4.3], "r²SCAN+rVV10": [-6.0, -6.1, -6.2], "optB88-vdW": [-1.7, -2.6, -3.2], "RPBE": [-38.1, -32.6, -28.7], "range": [36.4, 30.0, 25.5], "range_without_RPBE": [4.3, 3.5, 3.0]}}}, "in_rev-vdW-DF2": {"apart": {"Co(acac)2*": "it lies clear of the slab"}, "along_the_path": {"before": {"eV_against_the_top_on_the_structures_mesh": -0.66, "parting_C2–H3_Å": 1.11, "bonded": "Co to 1 Co and 2 Si; O to 1 Si (×2)"}, "top": {"eV_against_the_top_on_the_structures_mesh": 0.0, "parting_C2–H3_Å": 1.57, "bonded": "Co to 1 Co and 2 Si; H to 1 Co; O to 1 Si (×2)"}, "after": {"eV_against_the_top_on_the_structures_mesh": -0.44, "parting_C2–H3_Å": 2.59, "bonded": "Co to 1 Co and 2 Si; H to 1 Co and 1 Si; O to 1 Si (×2)"}}, "at_the_top": {"bonds_to_the_slab_Å": {"Co1–Si(s)": [2.29, 2.79], "Co1–Co(s)": [2.6], "H3–Co(s)": [1.76], "O7–Si(s)": [1.78], "O15–Si(s)": [1.74]}, "own_bonds_Å": {"C2–C6": 1.38, "Co1–O7": 1.98, "C6–O7": 1.37, "C6–C8": 1.42, "C8–C10": 1.37, "C10–C11": 1.5, "C10–O15": 1.34, "C16–C20": 1.5, "Co1–O21": 1.85, "C20–O21": 1.29, "C20–C22": 1.4, "C22–C24": 1.39, "C24–C25": 1.5, "Co1–O29": 1.88, "C24–O29": 1.28}, "bader_charge_e": -1.42, "bader_charges_e": {"Co1": 0.67, "C2": -0.09, "C6": 0.51, "O7": -1.31, "C8": -0.01, "C10": 0.61, "C11": 0.03, "O15": -1.36, "C16": 0.02, "C20": 0.71, "O21": -1.07, "C22": -0.05, "C24": 0.74, "C25": 0.02, "O29": -1.1}, "work_function_eV": {"the_layer_alone": 4.49, "with_it": 3.76}, "wavenumbers_cm-1": "1004i 35 56 65 81 93 103 107 110 132 140 163 167 181 197 202 215 221 241 259 271 276 303 330 351 404 427 463 502 519 527 542 593 614 632 644 675 702 763 780 816 895 935 936 948 960 990 1004 1008 1009 1017 1020 1021 1036 1161 1174 1281 1295 1315 1344 1345 1351 1369 1375 1410 1412 1415 1423 1425 1436 1500 1514 1519 1572 2937 2942 2942 2989 3000 3004 3038 3042 3046 3048 3084 3114 3142", "to_the_nearest_spectators_Å": ["H5–I(l) 2.74", "H12–I(l) 3.00", "H4–I(l) 3.11"], "structure_Å": "Co1 0.00 0.00 1.79; C2 3.31 2.36 2.59; H3 3.80 2.29 1.11; H4 4.17 2.40 3.26; H5 2.81 3.30 2.39; C6 2.56 1.19 2.54; O7 1.59 1.17 1.59; C8 2.88 0.02 3.28; H9 3.49 0.22 4.16; C10 2.51 -1.30 3.12; C11 2.85 -2.31 4.17; H12 3.63 -3.00 3.80; H13 1.96 -2.92 4.40; H14 3.21 -1.83 5.09; O15 1.84 -1.81 2.09; C16 -2.63 -2.50 3.79; H17 -3.11 -2.45 4.77; H18 -2.03 -3.42 3.72; H19 -3.40 -2.55 3.01; C20 -1.75 -1.31 3.54; O21 -1.12 -1.33 2.41; C22 -1.67 -0.32 4.53; H23 -2.26 -0.44 5.43; C24 -0.83 0.79 4.41; C25 -0.73 1.83 5.49; H26 -1.18 2.77 5.13; H27 -1.24 1.52 6.41; H28 0.33 2.04 5.71; O29 -0.11 1.00 3.37; Co(s) 0.58 0.02 -0.75; Si(s) -1.51 0.12 0.07; Si(s) 1.66 -1.73 0.36; Co(s) 3.83 2.10 -0.65; Si(s) 1.69 1.91 -0.03; I(l) 3.18 5.99 1.95; I(l) 3.14 -5.37 2.03; I(l) 6.43 4.14 2.02"}}, "notes": ["Each method takes the free molecule at its own lowest spin, with 1 unpaired electron in rev-vdW-DF2, but 3 in r²SCAN+rVV10. On the surface they all began from rev-vdW-DF2's spin, so one that favours another may bind it too weakly, by up to several tenths of an eV.", "Co(acac)2* is bound differently on the clean face (Co to 1 Si; C to 1 Si (×2); O to 1 Co and 1 Si), so the two faces' values are of unlike states.", "The two faces' tops are bound in unlike ways, so their difference includes a change of path.", "In RPBE the reactant lies above the free molecule at this structure, so barriers and rates from that state mean little there."], "run_times": ["a search for a fragment's layers with the learned potential PET-MAD (158 atoms): 3,680 s on 16 vCPUs (AMD EPYC).", "anneals by molecular dynamics, and relaxations with a learned potential, and not DFT (151 atoms): 76 s on one shared H100.", "relaxations with a learned potential, and not DFT (151 atoms): 1 s on one shared H100.", "rev-vdW-DF2 relaxation of a slab in our DFT code, 5 runs (151 atoms): 93 to 383 s each on 16 vCPUs (AMD EPYC, Intel Xeon).", "rev-vdW-DF2 single point on a slab in our DFT code, with a search for lower electronic states, 3 runs (151 atoms): 167 to 857 s each on 16 vCPUs (AMD EPYC, Intel Xeon).", "a search for a fragment's poses with the learned potential PET-MAD (173 atoms): 4,195 s on 16 vCPUs (AMD EPYC).", "a search for a step's saddles with the learned potential PET-MAD, 2 runs (173 to 180 atoms): 2,762 to 4,208 s each on 16 vCPUs (AMD EPYC, Intel Xeon).", "a search for a fragment's poses among spectators with the learned potential PET-MAD (180 atoms): 2,124 s on 16 vCPUs (AMD EPYC).", "rev-vdW-DF2 search for a saddle and its ends in our DFT code, with the learned potential PET-MAD choosing the steps (180 atoms): 9,995 s on 16 vCPUs (Intel Xeon).", "r²SCAN+rVV10 single point on a slab in our DFT code, with a search for lower electronic states, 2 runs (151 to 180 atoms): 283 to 546 s each on 16 vCPUs (AMD EPYC).", "optB88-vdW single point on a slab in our DFT code, with a search for lower electronic states, 2 runs (151 to 180 atoms): 129 to 145 s each on 16 vCPUs (AMD EPYC, Intel Xeon).", "RPBE single point on a slab in our DFT code, with a search for lower electronic states, 2 runs (151 to 180 atoms): 88 to 161 s each on 16 vCPUs (AMD EPYC, Intel Xeon).", "a run of our DFT code that needed more memory (180 atoms): 2,117 s on 16 vCPUs (Intel Xeon).", "rev-vdW-DF2 single point on a slab in our DFT code, with a search for lower electronic states (180 atoms): 526 s on 32 vCPUs (AMD EPYC).", "rev-vdW-DF2 force constants of an adsorbate by finite differences in our DFT code, 5 runs (180 atoms): 1,151 to 2,905 s each on 16 vCPUs (AMD EPYC, Intel Xeon)."]}